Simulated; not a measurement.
{"formula": "RbNaZn2Sb2", "space_group": "P-3m1", "property": "band gap", "method": {"name": "HSE06, without phonons or spin–orbit coupling, but for the values that name the coupling", "program": "dft", "known_error": "In our tests on 150 semiconductors to which it gave 1 to 4 eV, HSE06 missed the measured gap by 0.3 eV on average, and was up to about 1 eV too narrow in ionic ones."}, "notes": ["HSE06's band edges were sought on its k-mesh, at points where the ground state's bands lie at or near their edges, and where its own levels pointed to a narrower gap. So a place that symmetry doesn't fix is usually taken from those bands, and is only rough.", "The change that spin–orbit coupling makes to the gap is from HSE06 made self-consistent with it.", "In our tests on 16 gaps under 4 eV, HSE06 with the coupling was 0.2 eV narrower than measured on average, and it can be 1 eV narrower in an ionic crystal.", "Coordinates of k are in the reciprocal axes of the conventional cell."], "values": {"band_gap_eV": 1.43, "gap_type": "direct", "valence_top_at": "near k = (0, 0, 0.11)", "conduction_bottom_at": "near k = (0, 0, 0.11)", "least_direct_gap_eV": 1.43, "band_gap_with_spin_orbit_eV": 1.21, "least_direct_gap_with_spin_orbit_eV": 1.21}, "structure": {"cell": {"a": 4.496, "c": 9.842}, "sites": [["Rb", "1a", 0, 0, 0], ["Na", "1b", 0, 0, 0.5], ["Zn", "2d", "1/3", "2/3", 0.2972], ["Sb", "2d", "1/3", "2/3", 0.7224]], "relaxed_in": "r²SCAN+rVV10", "starting_structure": "a calculated one from the Alexandria database"}, "ground_state": {"method": "r²SCAN+rVV10", "program": "dft", "energy_above_hull_meV_per_atom": 3, "band_gap_eV": 1.01, "band_gap_with_spin_orbit_eV": 0.82, "magnetic_order": "none"}, "run_times": {"this_property": ["HSE06 single point with band energies, 2 runs (6 atoms): 9 s (36 k-points, bands at 2 k-points) and 14 s (108 k-points, bands at 5 k-points) on 16 vCPUs (AMD EPYC).", "HSE06+SOC single point with band energies (6 atoms, 36 k-points, bands at 2 k-points): 42 s on 16 vCPUs (AMD EPYC).", "Together these used 17 vCPU-minutes."]}}